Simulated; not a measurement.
{"formula": "SrGa2Bi", "space_group": "P2_1/m", "property": "optical response and colour of a metal", "method": {"name": "r²SCAN+rVV10", "program": "dft", "known_error": "In our tests on 21 metals, its reflectance near 633 nm missed the measured one by 4 percentage points in the median, but by 19 to 28 in copper, TiN and AuAl₂, and in an earlier test by 38 in VN."}, "notes": ["The spectrum is that of independent particles, without local fields or spin–orbit coupling. The free electrons' damping isn't calculated, but taken as 0.1 eV. The transitions between bands are smeared by 0.1 eV, and their lifetimes, which would smooth peaks and dips, are left out.", "A reflectance is a flat surface's at normal incidence, and the colour is that of its mirror reflection in daylight. They and ε are means over polarisations. The film is free-standing and has that mean ε, and the sunlight is AM1.5G. The sphere is far smaller than the wavelength, and a value for a range is a mean over photon energy.", "The lowest plasmon is taken as the first energy at which ε₁ rises through zero with an ε₂ under 2, or under 5 if that zero is sharp. The strongest peak of energy loss can lie far higher. Over 8 eV ε₁ often grazes zero, so the plasmon can be many eV wide, and another zero could have counted. Its energy hasn't been tested against measurement."], "structure": {"cell": {"a": 4.65, "b": 4.314, "c": 10.627, "beta": 96.55}, "sites": [["Sr", "2e", 0.1922, 0.25, 0.2362], ["Ga", "2e", 0.2493, 0.25, 0.632], ["Ga", "2e", 0.7176, 0.25, 0.504], ["Bi", "2e", 0.3478, 0.25, 0.8971]], "relaxed_in": "r²SCAN+rVV10", "starting_structure": "a calculated one from the Alexandria database"}, "values": {"unscreened_plasma_energy_of_free_electrons_eV": 4.01, "least_unscreened_plasma_energy_over_polarisations_eV": 3.19, "polarisation_of_plasmon_and_onset": "in the direction in which the crystal conducts best", "lowest_plasmon_eV": 12.53, "interband_onset_eV": null, "reflectance_percent": {"450 nm": 54, "550 nm": 54, "633 nm": 55, "650 nm": 55}, "permittivity_at_633_nm": {"ε1": 0.08, "ε2": 22}, "interband_ε2": {"0.5 eV": 73, "0.75 eV": 45, "1 eV": 25, "1.25 eV": 19, "1.5 eV": 18, "2 eV": 21, "3 eV": 14, "5 eV": 6.8}, "colour_CIELAB": {"L*": 79, "a*": 0, "b*": 0, "C*": 1}, "sunlight_absorbed_by_an_opaque_piece_percent": 41, "daylight_through_a_10_nm_film_percent": 22, "width_of_hyperbolic_range_eV": 0.0, "absorption_of_a_small_sphere_in_water_um2_per_um3": {"400 to 700 nm": 15, "700 to 1350 nm": 6.5}, "mean_interband_ε2_from_800_to_2500_nm": 33}, "ground_state": {"method": "r²SCAN+rVV10", "program": "dft", "energy_above_hull_meV_per_atom": 88, "magnetic_order": "none"}, "notes_on_the_results": {"notes": ["The free electrons' plasma energy is 4.01 eV (4.5 at 23° from c, 4.3 along b and 3.2 at 16° from a). The plasmon is given for light polarised in the direction in which the crystal conducts best. That polarisation's ε₁ first rises through zero at 1.50 eV, but with an ε₂ of 22 that is too damped to count as a plasmon. The lowest zero that is sharp, or has little loss, is the plasmon at 12.53 eV.", "Up to 8 eV, the mean ε₂ of the transitions between bands has a local peak of 22 at 1.8 eV. For light polarised in the direction in which the crystal conducts best, the ε₂ of the transitions between bands is already over 1 at 0.3 eV, the lowest energy that is looked at, so no onset is given. A clear window, in which it stays under 1 just above the plasmon, is looked for only where the plasmon lies under 5 eV.", "At 633 nm, by axis, ε is −1.8 + 20i along b, −1.4 + 17i perpendicular to the bc plane and 3.4 + 28i along c. Depending on the polarisation, the reflectance runs from 51 to 58%, a contrast of 8 points by the unrounded values.", "The absorption of a small sphere of it in water has no strong, clear peak between 0.5 and 5 eV, but rises to 81 μm² per μm³ by 5 eV. The sphere's plasmon needs ε₁ near −3.5 and a small ε₂.", "From 2.59 eV to 3.70 eV, ε₁ is negative for one polarisation and positive for another, and that is the widest of several such stretches. But to count as hyperbolic it has to be larger in size than ε₂ in both, and no such range is 0.05 eV wide. Within that stretch it comes nearest at 2.92 eV, where ε is −9.8 + 16i at 34° from c and 1.4 + 12i at 27° from a."]}, "run_times": {"this_property": ["r²SCAN+rVV10 single point with independent-particle optics (8 atoms, 280 k-points, 70-point k-mesh for the optics, 121 bands, k·p interpolation between the k-points): 27 s on 16 vCPUs (AMD EPYC)."]}}